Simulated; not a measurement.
{"formula": "Ca4MgZnGa2", "space_group": "R-3m", "property": "plasma frequency and Fermi velocity", "method": {"name": "r²SCAN", "program": "The DFT code and BoltzTraP2 26.3.1", "known_error": "In our tests on 28 metals, its plasma frequencies missed the measured ones by 13% in the median and were mostly too high, most of all in the magnets Fe and FeSn, at 1.7 and 2.6 times the measured."}, "notes": ["BoltzTraP2 interpolated the bands from 290 irreducible k-points. The sums over the Fermi surface are at 300 K, without spin–orbit coupling. The plasma frequency is Drude's, unscreened. All electrons are taken to have one mean free path λ, which isn't calculated. Correlations that make electrons heavier are left out."], "structure": {"cell": {"a": 5.243, "c": 25.686}, "sites": [["Ca", "6c", 0, 0, 0.1296], ["Ca", "6c", 0, 0, 0.3803], ["Mg", "3a", 0, 0, 0], ["Zn", "3b", 0, 0, 0.5], ["Ga", "6c", 0, 0, 0.2557]], "relaxed_in": "r²SCAN", "starting_structure": "a calculated one from the Alexandria database"}, "values": {"plasma_frequency_eV": 4.11, "rms_fermi_velocity_1e5_m_per_s": 6.24, "resistivity_times_mean_free_path_1e-16_ohm_m2": 18.7, "lowest_plasma_frequency_eV": 4.09, "highest_plasma_frequency_eV": 4.15, "resistivity_times_mean_free_path_along_best_axis_1e-16_ohm_m2": 18.1, "resistivity_times_mean_free_path_along_worst_axis_1e-16_ohm_m2": 19.0}, "ground_state": {"method": "r²SCAN", "program": "dft", "energy_above_hull_meV_per_atom": 33, "magnetic_order": "none"}, "notes_on_the_results": {"notes": ["The plasma frequency is 4.09 eV in the ab plane and 4.15 along c, with a root mean square of 4.11. On their own k-mesh, these sums have 0.42 states per eV and atom at the Fermi level.", "The resistivity times λ is 19.0 × 10⁻¹⁶ Ω m² in the ab plane and 18.1 along c, with a harmonic mean of 18.7."]}, "run_times": {"this_property": ["r²SCAN single point with band energies (8 atoms, 256 k-points, bands at 48 k-points): 13 s on 4 vCPUs (AMD EPYC).", "r²SCAN single point with band energies, 4 runs (8 atoms, 256 k-points): from 8 s (bands at 132 k-points) to 12 s (bands at 320 k-points) on 16 vCPUs (AMD EPYC), summing to 41 s.", "BoltzTraP2, band interpolation and Boltzmann transport, 3 runs (8 atoms): from 4 s (3 bands, 48 irreducible k-points) to 5 s (4 bands, 290 irreducible k-points) on 4 vCPUs (Intel Xeon), summing to 14 s.", "Together these used 13 vCPU-minutes."]}}